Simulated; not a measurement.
{"formula": "K2Li4UO6", "space_group": "P-3m1", "property": "band gap", "method": {"name": "HSE06, without phonons or spin–orbit coupling, but for the values that name the coupling", "program": "dft", "known_error": "In our three tests on gaps that end in an empty f level, HSE06 without spin–orbit coupling lay 0 to 1.1 eV above the measured optical gap."}, "notes": ["The change that spin–orbit coupling makes to the gap is from HSE06 made self-consistent with it."], "values": {"band_gap_eV": 4.01, "gap_type": "indirect", "valence_top_at": "M", "conduction_bottom_at": "A", "least_direct_gap_eV": 4.2, "least_direct_gap_at": "M", "band_gap_with_spin_orbit_eV": 3.69, "least_direct_gap_with_spin_orbit_eV": 3.84}, "structure": {"cell": {"a": 6.038, "c": 5.587}, "sites": [["K", "2d", "1/3", "2/3", 0.0387], ["Li", "1a", 0, 0, 0], ["Li", "3f", 0.5, 0, 0.5], ["U", "1b", 0, 0, 0.5], ["O", "6i", 0.1648, 0.8352, 0.7064]], "relaxed_in": "r²SCAN", "starting_structure": "a calculated one from the Materials Project"}, "ground_state": {"method": "r²SCAN", "program": "dft", "energy_above_hull_meV_per_atom": 155, "band_gap_eV": 2.4, "band_gap_with_spin_orbit_eV": 2.06, "magnetic_order": "none"}, "run_times": {"this_property": ["HSE06 single point with band energies, 2 runs (13 atoms): 16 s (3×3×3 k-mesh, bands at 2 k-points) and 54 s (4×4×4 k-mesh, bands at 3 k-points) on 16 vCPUs (AMD EPYC).", "HSE06+SOC single point with band energies (13 atoms, 3×3×3 k-mesh, bands at 2 k-points): 91 s on 16 vCPUs (AMD EPYC).", "Together these used 43 vCPU-minutes."]}}